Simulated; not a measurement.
{"material": "amorphous Al₁O₁.₀₉N₀.₂₇ on GaAs", "family": "amorphous insulators on silicon, germanium and other cubic channels", "design": {"channel": "GaAs", "host": "Al", "guest": null, "share": 0.3, "nitrogen": 0.2}, "what": "one periodic stack of amorphous Al₁O₁.₀₉N₀.₂₇ and GaAs(001), with two interfaces", "formula": "Al69Ga48As40N21O84", "method": "A stack is periodic, with two abrupt interfaces on GaAs(001), and has no native oxide, interlayer, hydrogen or fixed charge. Both of the channel's faces end in Ga. The insulator has just enough extra anions to take the electrons of the faces' cut bonds. The insulator was melted and quenched between the faces by the learned potential PET-MAD, with every mass set to 25 u, under restraints that keep the channel whole, its back bonds free of anions, the anions apart and the film unpolarised. Then r²SCAN relaxed it for up to about eight steps at one k-point, with the channel's inner planes held, and lined up the two sides by the potentials at their atoms. The insulator's edges are medians over 6 cells of the glass alone, which PET-MAD quenched and r²SCAN relaxed. They are from PBE0 with 1/ε∞ of exact exchange, in one snapshot of PET-MAD's zero-point and 300 K vibrations. The channel's edges are HSE06's at r²SCAN's lattice, with the valence edge raised as spin–orbit coupling raises r²SCAN's. The code is our DFT code, but for the channel's lattice and spin–orbit shift and the glass's ε∞, which are VASP's.", "check_against_measurements": {"summary": "This method failed its check, against internal photoemission from one group on 12 channels and photoemission from seven groups on silicon. Between channels, a change in the insulator's conduction edge over the channel's valence edge was 0.68 eV off (root mean square), where 0.5 was allowed and predicting no change gives 0.70. A change of insulator was 0.69 eV off for electrons, against 0.64, and 0.87 for holes, against 0.92. Without silica, both were about twice as far off as predicting no change. Against internal photoemission, the conduction edges of insulators other than silica lay 0.5 eV too low on silicon, on average, and 0.5 eV too high on germanium. Barriers for holes were 0.7 eV too high on average, and Al₂O₃'s and HfO₂'s on silicon 0.9 to 2.3 eV too high. Nine of the alloy channels weren't compared, SiGe among them. The channel's gap, which the barrier for electrons subtracts, is unchecked, as are the density, the permittivity and the bonds.", "properties": {}}, "caveats": ["The potential feels no long-range field, and it sets where the ions near the interface end up, and so the interface's dipole. Melting eight pairs again in r²SCAN moved their mean barriers by up to 0.7 eV, and the standard errors leave that out.", "A stack has a gap if r²SCAN gives it over 0.3 eV at its one k-point. The others are averaged in, and the mean is unsound if they are the majority.", "By our own rule, a cell is partly crystallised if its cations' strongest Bragg peak is over half a perfect crystal's. Glassy ones have 0.15 to 0.4 of it, and some lie between.", "The hybrid's gaps of these glasses can miss those of real films by about 2 eV either way. Silica's is 9.9 eV against a measured 8.9 (Afanas'ev and Stesmans, 2000)."], "against_photoemission": "This very pair wasn't compared. In the check's Al₂O₃ on GaAs, the insulator's conduction edge over the channel's valence edge is 0.12 eV below one group's measured value, and the barrier for holes is 1.19 eV above what follows from that group's gap of the insulator. Nitrogen moves the valence edge, and this design may miss by another amount.", "this_stack": {"electron_barrier_ev": 2.052, "hole_barrier_ev": 2.638, "r2scan_gap_at_one_k_point_ev": 1.495}, "mean_of_all_stacks": {"electron_barrier_ev": 1.871, "hole_barrier_ev": 2.823, "percent_with_a_gap": 90.0}, "partly_crystallised": false, "strongest_bragg_peak_of_the_cations": 0.151, "mean_atom_of_the_channel_faces": {"bonds_to_insulator_anions": 1.938, "bonds_to_insulator_cations": 0.25, "bonds_along_the_face": 0.0, "share_with_under_four_bonds": 0.062}, "largest_force_left_ev_angstrom": 0.087, "quench_ps": 13.8, "structure_from_learned_potential": {"lattice_angstrom": [[11.336, 0.0, 0.0], [0.0, 11.336, 0.0], [0.0, 0.0, 32.341]], "sites_fractional": [["Ga", 0.9962, 0.0019, 0.441], ["Ga", 0.2811, 0.2941, 0.4294], ["Ga", 0.0054, 0.5142, 0.4392], ["Ga", 0.2515, 0.7498, 0.4385], ["Ga", 0.4734, 0.977, 0.4396], ["Ga", 0.7795, 0.3226, 0.4537], ["Ga", 0.5169, 0.5033, 0.4417], ["Ga", 0.7851, 0.7734, 0.4384], ["As", 0.1256, 0.3904, 0.3927], ["As", 0.3782, 0.1279, 0.3947], ["As", 0.1331, 0.8867, 0.3961], ["As", 0.3888, 0.6326, 0.3969], ["As", 0.6364, 0.3796, 0.3968], ["As", 0.874, 0.1457, 0.4038], ["As", 0.6304, 0.8805, 0.3988], ["As", 0.8853, 0.6357, 0.3922], ["Ga", 0.9994, 0.2509, 0.3528], ["Ga", 0.2535, 0.0059, 0.35], ["Ga", 0.0086, 0.7598, 0.3502], ["Ga", 0.2582, 0.5101, 0.3509], ["Ga", 0.509, 0.2527, 0.3518], ["Ga", 0.7551, 0.0127, 0.3547], ["Ga", 0.5075, 0.756, 0.3516], ["Ga", 0.755, 0.5052, 0.3512], ["As", 0.125, 0.125, 0.3067], ["As", 0.375, 0.375, 0.3067], ["As", 0.125, 0.625, 0.3067], ["As", 0.375, 0.875, 0.3067], ["As", 0.625, 0.125, 0.3067], ["As", 0.875, 0.375, 0.3067], ["As", 0.625, 0.625, 0.3067], ["As", 0.875, 0.875, 0.3067], ["Ga", 0.0, 0.0, 0.2629], ["Ga", 0.25, 0.25, 0.2629], ["Ga", 0.0, 0.5, 0.2629], ["Ga", 0.25, 0.75, 0.2629], ["Ga", 0.5, 0.0, 0.2629], ["Ga", 0.75, 0.25, 0.2629], ["Ga", 0.5, 0.5, 0.2629], ["Ga", 0.75, 0.75, 0.2629], ["As", 0.125, 0.375, 0.2191], ["As", 0.375, 0.125, 0.2191], ["As", 0.125, 0.875, 0.2191], ["As", 0.375, 0.625, 0.2191], ["As", 0.625, 0.375, 0.2191], ["As", 0.875, 0.125, 0.2191], ["As", 0.625, 0.875, 0.2191], ["As", 0.875, 0.625, 0.2191], ["Ga", 0.0, 0.25, 0.1753], ["Ga", 0.25, 0.0, 0.1753], ["Ga", 0.0, 0.75, 0.1753], ["Ga", 0.25, 0.5, 0.1753], ["Ga", 0.5, 0.25, 0.1753], ["Ga", 0.75, 0.0, 0.1753], ["Ga", 0.5, 0.75, 0.1753], ["Ga", 0.75, 0.5, 0.1753], ["As", 0.125, 0.125, 0.1314], ["As", 0.375, 0.375, 0.1314], ["As", 0.125, 0.625, 0.1314], ["As", 0.375, 0.875, 0.1314], ["As", 0.625, 0.125, 0.1314], ["As", 0.875, 0.375, 0.1314], ["As", 0.625, 0.625, 0.1314], ["As", 0.875, 0.875, 0.1314], ["Ga", 0.9908, 0.0087, 0.0872], ["Ga", 0.2494, 0.251, 0.0896], ["Ga", 0.9911, 0.5009, 0.0863], ["Ga", 0.2475, 0.7562, 0.0908], ["Ga", 0.5035, 0.9891, 0.085], ["Ga", 0.7528, 0.2519, 0.0875], ["Ga", 0.4934, 0.5065, 0.0898], ["Ga", 0.7479, 0.7535, 0.0848], ["As", 0.1259, 0.3735, 0.0467], ["As", 0.359, 0.1176, 0.0428], ["As", 0.1201, 0.8759, 0.0482], ["As", 0.3734, 0.639, 0.0473], ["As", 0.6155, 0.3791, 0.0483], ["As", 0.8816, 0.1419, 0.0404], ["As", 0.6343, 0.8792, 0.0363], ["As", 0.8608, 0.6191, 0.0379], ["Ga", 0.0471, 0.2354, 0.9944], ["Ga", 0.2129, 0.0093, 0.9989], ["Ga", 0.0226, 0.7302, 0.0059], ["Ga", 0.2355, 0.5216, 0.0101], ["Ga", 0.5256, 0.2147, 0.0137], ["Ga", 0.7488, 0.047, 0.9911], ["Ga", 0.5177, 0.7214, 0.9994], ["Ga", 0.7048, 0.5031, 0.9951], ["O", 0.5444, 0.9906, 0.9055], ["O", 0.5719, 0.1012, 0.5537], ["O", 0.1376, 0.6423, 0.4651], ["O", 0.2984, 0.6489, 0.8315], ["O", 0.898, 0.4085, 0.8625], ["Al", 0.189, 0.3607, 0.5744], ["O", 0.32, 0.0055, 0.7798], ["O", 0.2873, 0.9263, 0.9553], ["O", 0.7182, 0.452, 0.8032], ["O", 0.456, 0.5817, 0.8972], ["Al", 0.4969, 0.2325, 0.7329], ["N", 0.3129, 0.0429, 0.522], ["O", 0.3168, 0.4561, 0.9655], ["O", 0.41, 0.9375, 0.5798], ["O", 0.9889, 0.4119, 0.6903], ["O", 0.1771, 0.7417, 0.6173], ["O", 0.4226, 0.501, 0.5336], ["O", 0.4873, 0.4246, 0.8378], ["O", 0.8878, 0.7457, 0.6169], ["Al", 0.9129, 0.3275, 0.7285], ["Al", 0.4565, 0.4755, 0.9391], ["Al", 0.4641, 0.9753, 0.7599], ["O", 0.04, 0.7966, 0.9537], ["Al", 0.9757, 0.9945, 0.6849], ["N", 0.1221, 0.8612, 0.8224], ["O", 0.5055, 0.7471, 0.5329], ["Al", 0.6153, 0.5268, 0.8357], ["Al", 0.2886, 0.149, 0.8034], ["O", 0.578, 0.4159, 0.5828], ["Al", 0.819, 0.4724, 0.9059], ["O", 0.1312, 0.51, 0.9007], ["Al", 0.7074, 0.0932, 0.7817], ["Al", 0.1461, 0.623, 0.5199], ["Al", 0.3623, 0.5174, 0.7019], ["N", 0.8856, 0.4413, 0.4722], ["Al", 0.0306, 0.7076, 0.638], ["Al", 0.9017, 0.6333, 0.577], ["O", 0.7764, 0.2054, 0.8144], ["O", 0.8356, 0.9098, 0.6889], ["N", 0.2475, 0.4108, 0.6904], ["Al", 0.0021, 0.7498, 0.8136], ["Al", 0.1824, 0.1416, 0.5097], ["O", 0.9205, 0.8635, 0.4592], ["Al", 0.1646, 0.8629, 0.9287], ["Al", 0.3545, 0.519, 0.8577], ["O", 0.3726, 0.8631, 0.4674], ["Al", 0.3924, 0.6455, 0.5471], ["O", 0.2082, 0.812, 0.742], ["N", 0.9233, 0.6006, 0.9083], ["Al", 0.9734, 0.4122, 0.6348], ["O", 0.6612, 0.7331, 0.6607], ["O", 0.5619, 0.0232, 0.8022], ["Al", 0.7858, 0.5401, 0.4989], ["N", 0.4751, 0.824, 0.7439], ["O", 0.0629, 0.6377, 0.6842], ["N", 0.3922, 0.1636, 0.85], ["O", 0.7179, 0.8103, 0.7711], ["O", 0.1881, 0.7361, 0.9001], ["O", 0.326, 0.6646, 0.6869], ["O", 0.9987, 0.6756, 0.5349], ["Al", 0.3169, 0.3981, 0.5062], ["O", 0.0999, 0.9749, 0.9018], ["Al", 0.9845, 0.0928, 0.7671], ["Al", 0.6121, 0.1193, 0.6803], ["Al", 0.9705, 0.0318, 0.9274], ["O", 0.7357, 0.2321, 0.8938], ["O", 0.9318, 0.9035, 0.5447], ["O", 0.4811, 0.5123, 0.6646], ["O", 0.1198, 0.6071, 0.9816], ["Al", 0.4455, 0.1356, 0.5183], ["Al", 0.2863, 0.0681, 0.5795], ["O", 0.4355, 0.2893, 0.5228], ["N", 0.8338, 0.3394, 0.6202], ["N", 0.182, 0.1983, 0.5637], ["Al", 0.6661, 0.2737, 0.9376], ["N", 0.6375, 0.1663, 0.9782], ["O", 0.9842, 0.1076, 0.6462], ["O", 0.699, 0.562, 0.8826], ["Al", 0.3243, 0.7243, 0.6363], ["N", 0.8446, 0.9964, 0.78], ["O", 0.5717, 0.6527, 0.8124], ["O", 0.9302, 0.1771, 0.7266], ["Al", 0.4411, 0.2968, 0.874], ["N", 0.6158, 0.5261, 0.4911], ["Al", 0.2072, 0.4, 0.928], ["O", 0.3247, 0.3787, 0.607], ["Al", 0.448, 0.474, 0.6101], ["O", 0.9618, 0.7671, 0.7573], ["O", 0.3005, 0.1487, 0.6412], ["Al", 0.8398, 0.8659, 0.7422], ["Al", 0.2533, 0.7896, 0.8508], ["O", 0.2296, 0.2665, 0.4828], ["N", 0.1907, 0.4736, 0.5352], ["O", 0.7334, 0.9876, 0.8574], ["N", 0.3209, 0.8848, 0.6633], ["O", 0.7593, 0.404, 0.9506], ["O", 0.6957, 0.9181, 0.6032], ["Al", 0.466, 0.0184, 0.8522], ["Al", 0.586, 0.7226, 0.7645], ["O", 0.3769, 0.4158, 0.4548], ["O", 0.0568, 0.989, 0.7333], ["N", 0.1206, 0.1003, 0.8034], ["Al", 0.5554, 0.3993, 0.5257], ["Al", 0.3442, 0.8, 0.7142], ["N", 0.7744, 0.7126, 0.4936], ["O", 0.6285, 0.5926, 0.7308], ["Al", 0.9131, 0.795, 0.5094], ["Al", 0.6171, 0.5967, 0.6752], ["Al", 0.7273, 0.4534, 0.5969], ["Al", 0.856, 0.1776, 0.6207], ["Al", 0.8031, 0.1307, 0.8629], ["Al", 0.8374, 0.354, 0.8146], ["O", 0.0641, 0.6056, 0.8238], ["O", 0.54, 0.0841, 0.478], ["N", 0.5751, 0.5795, 0.9685], ["Al", 0.0712, 0.1324, 0.5992], ["O", 0.9491, 0.0919, 0.8743], ["Al", 0.7807, 0.8853, 0.8175], ["Al", 0.0739, 0.0093, 0.8484], ["Al", 0.665, 0.1349, 0.5089], ["O", 0.2717, 0.4324, 0.8181], ["O", 0.7424, 0.1627, 0.6566], ["O", 0.5371, 0.3696, 0.7565], ["N", 0.8171, 0.9937, 0.9419], ["N", 0.7661, 0.5649, 0.5579], ["Al", 0.6358, 0.6715, 0.5204], ["O", 0.0478, 0.0732, 0.4931], ["O", 0.3648, 0.2483, 0.7677], ["O", 0.5274, 0.3399, 0.9218], ["Al", 0.2227, 0.5623, 0.7927], ["Al", 0.0776, 0.6454, 0.9281], ["O", 0.4453, 0.08, 0.7146], ["Al", 0.2537, 0.3046, 0.6491], ["O", 0.6978, 0.4858, 0.6503], ["O", 0.7618, 0.3685, 0.7184], ["Al", 0.0875, 0.7198, 0.7293], ["O", 0.158, 0.9971, 0.5998], ["O", 0.4815, 0.7811, 0.9463], ["O", 0.6909, 0.7778, 0.9082], ["Al", 0.0124, 0.5207, 0.8646], ["Al", 0.7636, 0.8275, 0.6393], ["O", 0.272, 0.7352, 0.5313], ["Al", 0.1767, 0.89, 0.6369], ["O", 0.5585, 0.2702, 0.681], ["Al", 0.5729, 0.6734, 0.9185], ["Al", 0.9211, 0.0459, 0.5285], ["Al", 0.1164, 0.4943, 0.7035], ["O", 0.1328, 0.5784, 0.7497], ["Al", 0.4175, 0.9011, 0.9202], ["Al", 0.3866, 0.0343, 0.6653], ["O", 0.1043, 0.3075, 0.9489], ["Al", 0.8109, 0.6981, 0.8842], ["O", 0.9299, 0.1381, 0.5733], ["O", 0.6734, 0.2918, 0.5034], ["O", 0.3285, 0.3922, 0.8937], ["O", 0.363, 0.5293, 0.7569], ["Al", 0.3996, 0.397, 0.7846], ["Al", 0.6662, 0.4513, 0.7508], ["Al", 0.3626, 0.8775, 0.524], ["O", 0.048, 0.8652, 0.6642], ["O", 0.9431, 0.3721, 0.7781], ["O", 0.7985, 0.0783, 0.5], ["O", 0.5294, 0.0407, 0.6432], ["N", 0.3663, 0.893, 0.8675], ["Al", 0.5624, 0.9853, 0.5926], ["O", 0.1038, 0.3253, 0.6223], ["O", 0.0704, 0.0771, 0.9743], ["Al", 0.7104, 0.3301, 0.667], ["N", 0.8695, 0.7773, 0.8426], ["Al", 0.1713, 0.9447, 0.7733], ["Al", 0.6954, 0.9392, 0.9084], ["O", 0.6392, 0.1381, 0.7364], ["O", 0.9946, 0.5541, 0.6123], ["O", 0.4, 0.6298, 0.6018]]}, "structure_after_r2scan": {"lattice_angstrom": [[11.336, 0.0, 0.0], [0.0, 11.336, 0.0], [0.0, 0.0, 32.341]], "sites_fractional": [["Ga", 0.989, 0.9901, 0.4405], ["Ga", 0.2785, 0.2819, 0.4258], ["Ga", 0.0045, 0.5059, 0.4381], ["Ga", 0.2478, 0.7356, 0.4371], ["Ga", 0.4722, 0.9653, 0.4367], ["Ga", 0.7772, 0.3093, 0.4521], ["Ga", 0.5123, 0.492, 0.4405], ["Ga", 0.7788, 0.7624, 0.4371], ["As", 0.123, 0.383, 0.3911], ["As", 0.3787, 0.1189, 0.3926], ["As", 0.1304, 0.8791, 0.3965], ["As", 0.3868, 0.6235, 0.3958], ["As", 0.635, 0.3722, 0.3955], ["As", 0.8715, 0.1378, 0.4031], ["As", 0.6302, 0.8732, 0.3968], ["As", 0.8831, 0.6285, 0.3913], ["Ga", 0.9964, 0.2468, 0.3522], ["Ga", 0.2492, 0.0004, 0.3498], ["Ga", 0.0056, 0.756, 0.3503], ["Ga", 0.255, 0.5057, 0.3504], ["Ga", 0.507, 0.2502, 0.3511], ["Ga", 0.7534, 0.0091, 0.354], ["Ga", 0.5039, 0.7519, 0.3511], ["Ga", 0.7519, 0.5011, 0.3509], ["As", 0.125, 0.125, 0.3067], ["As", 0.375, 0.375, 0.3067], ["As", 0.125, 0.625, 0.3067], ["As", 0.375, 0.875, 0.3067], ["As", 0.625, 0.125, 0.3067], ["As", 0.875, 0.375, 0.3067], ["As", 0.625, 0.625, 0.3067], ["As", 0.875, 0.875, 0.3067], ["Ga", 0.0, 0.0, 0.2629], ["Ga", 0.25, 0.25, 0.2629], ["Ga", 0.0, 0.5, 0.2629], ["Ga", 0.25, 0.75, 0.2629], ["Ga", 0.5, 0.0, 0.2629], ["Ga", 0.75, 0.25, 0.2629], ["Ga", 0.5, 0.5, 0.2629], ["Ga", 0.75, 0.75, 0.2629], ["As", 0.125, 0.375, 0.2191], ["As", 0.375, 0.125, 0.2191], ["As", 0.125, 0.875, 0.2191], ["As", 0.375, 0.625, 0.2191], ["As", 0.625, 0.375, 0.2191], ["As", 0.875, 0.125, 0.2191], ["As", 0.625, 0.875, 0.2191], ["As", 0.875, 0.625, 0.2191], ["Ga", 0.0, 0.25, 0.1753], ["Ga", 0.25, 0.0, 0.1753], ["Ga", 0.0, 0.75, 0.1753], ["Ga", 0.25, 0.5, 0.1753], ["Ga", 0.5, 0.25, 0.1753], ["Ga", 0.75, 0.0, 0.1753], ["Ga", 0.5, 0.75, 0.1753], ["Ga", 0.75, 0.5, 0.1753], ["As", 0.125, 0.125, 0.1314], ["As", 0.375, 0.375, 0.1314], ["As", 0.125, 0.625, 0.1314], ["As", 0.375, 0.875, 0.1314], ["As", 0.625, 0.125, 0.1314], ["As", 0.875, 0.375, 0.1314], ["As", 0.625, 0.625, 0.1314], ["As", 0.875, 0.875, 0.1314], ["Ga", 0.9918, 0.0067, 0.087], ["Ga", 0.2496, 0.25, 0.0888], ["Ga", 0.9913, 0.4993, 0.0858], ["Ga", 0.2483, 0.7552, 0.0901], ["Ga", 0.5019, 0.9886, 0.0841], ["Ga", 0.7544, 0.2493, 0.0869], ["Ga", 0.4945, 0.5047, 0.0895], ["Ga", 0.7475, 0.7525, 0.0841], ["As", 0.1214, 0.3675, 0.0458], ["As", 0.3543, 0.1139, 0.0411], ["As", 0.1174, 0.8713, 0.0471], ["As", 0.3708, 0.6333, 0.0464], ["As", 0.6148, 0.3751, 0.0476], ["As", 0.878, 0.1342, 0.0391], ["As", 0.6301, 0.8743, 0.0349], ["As", 0.8569, 0.6134, 0.0371], ["Ga", 0.0412, 0.2264, 0.9931], ["Ga", 0.2072, 0.0029, 0.9967], ["Ga", 0.0188, 0.7233, 0.0055], ["Ga", 0.2321, 0.5145, 0.0093], ["Ga", 0.5231, 0.21, 0.013], ["Ga", 0.7426, 0.0369, 0.9895], ["Ga", 0.5133, 0.7132, 0.9981], ["Ga", 0.7013, 0.4954, 0.9932], ["O", 0.5369, 0.9805, 0.9039], ["O", 0.565, 0.0853, 0.5508], ["O", 0.1301, 0.6237, 0.4623], ["O", 0.2914, 0.6368, 0.8304], ["O", 0.8948, 0.396, 0.8609], ["Al", 0.1894, 0.3402, 0.5726], ["O", 0.3134, 0.993, 0.7774], ["O", 0.2795, 0.9178, 0.9534], ["O", 0.712, 0.4371, 0.8018], ["O", 0.4507, 0.5708, 0.8958], ["Al", 0.4919, 0.2177, 0.7322], ["N", 0.3093, 0.0222, 0.5139], ["O", 0.3133, 0.4494, 0.9645], ["O", 0.4028, 0.9215, 0.5744], ["O", 0.9803, 0.3963, 0.6879], ["O", 0.1699, 0.7264, 0.6156], ["O", 0.4149, 0.487, 0.5276], ["O", 0.4807, 0.4115, 0.8365], ["O", 0.8799, 0.731, 0.615], ["Al", 0.9047, 0.314, 0.727], ["Al", 0.4528, 0.4661, 0.9384], ["Al", 0.4582, 0.9589, 0.7589], ["O", 0.032, 0.787, 0.9528], ["Al", 0.9687, 0.9782, 0.6835], ["N", 0.1157, 0.8485, 0.8207], ["O", 0.4966, 0.7309, 0.5303], ["Al", 0.61, 0.5126, 0.8346], ["Al", 0.281, 0.1358, 0.8018], ["O", 0.5676, 0.4035, 0.5804], ["Al", 0.814, 0.4594, 0.9042], ["O", 0.1263, 0.4998, 0.9001], ["Al", 0.7016, 0.0808, 0.7803], ["Al", 0.1379, 0.6035, 0.5178], ["Al", 0.3513, 0.5049, 0.7015], ["N", 0.8809, 0.4317, 0.4688], ["Al", 0.0224, 0.695, 0.6371], ["Al", 0.895, 0.6175, 0.5757], ["O", 0.7719, 0.193, 0.8129], ["O", 0.8282, 0.8916, 0.6873], ["N", 0.2335, 0.4049, 0.6888], ["Al", 0.9955, 0.7371, 0.813], ["Al", 0.1795, 0.1279, 0.5057], ["O", 0.9142, 0.8504, 0.4574], ["Al", 0.1563, 0.8523, 0.9277], ["Al", 0.3485, 0.5074, 0.8567], ["O", 0.3768, 0.8439, 0.4627], ["Al", 0.3836, 0.6269, 0.5449], ["O", 0.2003, 0.8003, 0.7396], ["N", 0.9178, 0.5886, 0.907], ["Al", 0.9661, 0.3954, 0.6325], ["O", 0.6528, 0.7148, 0.6574], ["O", 0.5549, 0.01, 0.8005], ["Al", 0.7813, 0.5269, 0.4972], ["N", 0.4686, 0.8082, 0.742], ["O", 0.0488, 0.6258, 0.6837], ["N", 0.3853, 0.1527, 0.8481], ["O", 0.7099, 0.7969, 0.7701], ["O", 0.1802, 0.7255, 0.8991], ["O", 0.3171, 0.651, 0.6854], ["O", 0.9907, 0.6582, 0.5324], ["Al", 0.3111, 0.3823, 0.5025], ["O", 0.091, 0.9623, 0.8999], ["Al", 0.977, 0.0784, 0.7655], ["Al", 0.6008, 0.1045, 0.6786], ["Al", 0.964, 0.0226, 0.9258], ["O", 0.7291, 0.2248, 0.892], ["O", 0.9317, 0.89, 0.5429], ["O", 0.4714, 0.4978, 0.6645], ["O", 0.1151, 0.5996, 0.981], ["Al", 0.4412, 0.1197, 0.5145], ["Al", 0.2782, 0.035, 0.5702], ["O", 0.4304, 0.2737, 0.5184], ["N", 0.8255, 0.3236, 0.6181], ["N", 0.1877, 0.1772, 0.5608], ["Al", 0.661, 0.2641, 0.9365], ["N", 0.6325, 0.1576, 0.9772], ["O", 0.9785, 0.0919, 0.6455], ["O", 0.6957, 0.5485, 0.8805], ["Al", 0.3168, 0.7078, 0.6348], ["N", 0.8374, 0.9824, 0.7781], ["O", 0.5648, 0.6371, 0.8109], ["O", 0.9239, 0.1643, 0.7254], ["Al", 0.4341, 0.2848, 0.8733], ["N", 0.6119, 0.5122, 0.4891], ["Al", 0.2039, 0.3913, 0.9275], ["O", 0.3178, 0.3604, 0.6071], ["Al", 0.4405, 0.4565, 0.6111], ["O", 0.9541, 0.7534, 0.7566], ["O", 0.2769, 0.1406, 0.6511], ["Al", 0.8323, 0.8512, 0.7413], ["Al", 0.2463, 0.7779, 0.85], ["O", 0.2238, 0.2528, 0.4785], ["N", 0.1845, 0.4537, 0.5327], ["O", 0.7263, 0.9774, 0.8557], ["N", 0.316, 0.8698, 0.6608], ["O", 0.7551, 0.3938, 0.9494], ["O", 0.6848, 0.9043, 0.6024], ["Al", 0.4584, 0.0073, 0.851], ["Al", 0.5791, 0.7076, 0.7634], ["O", 0.3708, 0.4036, 0.4508], ["O", 0.0489, 0.9742, 0.7316], ["N", 0.1132, 0.0864, 0.8013], ["Al", 0.5482, 0.3854, 0.5232], ["Al", 0.3367, 0.7863, 0.7125], ["N", 0.7671, 0.7007, 0.492], ["O", 0.6235, 0.5778, 0.7294], ["Al", 0.9066, 0.7821, 0.508], ["Al", 0.6088, 0.5803, 0.6742], ["Al", 0.7186, 0.4377, 0.5953], ["Al", 0.852, 0.1619, 0.6196], ["Al", 0.7958, 0.12, 0.8621], ["Al", 0.8333, 0.3418, 0.8133], ["O", 0.0578, 0.5924, 0.8227], ["O", 0.5402, 0.0709, 0.4748], ["N", 0.5712, 0.5718, 0.9667], ["Al", 0.0756, 0.1257, 0.6005], ["O", 0.9426, 0.0823, 0.8724], ["Al", 0.7736, 0.8733, 0.8164], ["Al", 0.0667, 0.9967, 0.8468], ["Al", 0.6627, 0.1203, 0.5074], ["O", 0.2648, 0.4193, 0.817], ["O", 0.7318, 0.1458, 0.6536], ["O", 0.5304, 0.3554, 0.7553], ["N", 0.8098, 0.9861, 0.9395], ["N", 0.7585, 0.5508, 0.5561], ["Al", 0.6303, 0.6556, 0.52], ["O", 0.0434, 0.0601, 0.4912], ["O", 0.357, 0.2346, 0.7655], ["O", 0.5218, 0.3296, 0.9208], ["Al", 0.2141, 0.5493, 0.7923], ["Al", 0.0703, 0.635, 0.9277], ["O", 0.4454, 0.0626, 0.7134], ["Al", 0.2429, 0.2923, 0.6509], ["O", 0.6856, 0.4686, 0.6482], ["O", 0.7542, 0.3547, 0.7163], ["Al", 0.0793, 0.7074, 0.7286], ["O", 0.1552, 0.9824, 0.598], ["O", 0.4743, 0.7728, 0.9452], ["O", 0.683, 0.7668, 0.9058], ["Al", 0.0077, 0.5089, 0.8641], ["Al", 0.7553, 0.8124, 0.6381], ["O", 0.266, 0.7169, 0.5261], ["Al", 0.171, 0.8756, 0.6354], ["O", 0.5502, 0.2559, 0.6795], ["Al", 0.5641, 0.6655, 0.9173], ["Al", 0.9211, 0.0343, 0.5287], ["Al", 0.103, 0.4836, 0.703], ["O", 0.1262, 0.5672, 0.7487], ["Al", 0.4094, 0.8919, 0.9187], ["Al", 0.3727, 0.0247, 0.6655], ["O", 0.1037, 0.2958, 0.9481], ["Al", 0.8045, 0.6858, 0.8831], ["O", 0.9334, 0.1271, 0.5728], ["O", 0.6689, 0.2772, 0.5005], ["O", 0.3225, 0.381, 0.8925], ["O", 0.3564, 0.5153, 0.756], ["Al", 0.3927, 0.3828, 0.7836], ["Al", 0.6598, 0.4362, 0.7496], ["Al", 0.3652, 0.8553, 0.5189], ["O", 0.0408, 0.8512, 0.6616], ["O", 0.9363, 0.3625, 0.7759], ["O", 0.7974, 0.0642, 0.4999], ["O", 0.5119, 0.0353, 0.6396], ["N", 0.3593, 0.8821, 0.8659], ["Al", 0.5529, 0.9739, 0.5912], ["O", 0.0947, 0.3022, 0.6188], ["O", 0.0635, 0.0678, 0.972], ["Al", 0.7019, 0.3131, 0.6654], ["N", 0.863, 0.7663, 0.8416], ["Al", 0.1646, 0.9318, 0.772], ["Al", 0.6875, 0.9286, 0.9068], ["O", 0.6363, 0.1274, 0.7347], ["O", 0.9879, 0.5381, 0.6106], ["O", 0.39, 0.6107, 0.5996]]}, "definitions": "The barrier for holes is the channel's valence edge less the insulator's, and that for electrons is the insulator's conduction edge less the channel's. By our own rule, the glass's valence edge passes over one filled level for every 20 anions, which in oxides usually puts it 0.2 to 0.7 eV under the highest, and with nitrogen can put it further. Its conduction edge passes over up to as many empty levels that are spread over fewer than ten atoms.", "run_times": ["r²SCAN and HSE06 on the channel's crystal in our DFT code (8 atoms): 46 s on 16 vCPUs (Intel Xeon).", "melt, quench and vibrations of the glass with PET-MAD, 6 runs (130 atoms): 1,934 to 3,005 s each on 4 vCPUs (AMD EPYC).", "r²SCAN relaxation of the glass in our DFT code, 6 runs (130 atoms): 76 to 394 s each on 16 vCPUs (AMD EPYC, Intel Xeon).", "levels of the glass in our DFT code, once with HSE06 and twice with dielectric-dependent PBE0, 6 runs (130 atoms): 138 to 437 s each on 16 vCPUs (AMD EPYC, Intel Xeon).", "melt and quench of the insulator on the channel with PET-MAD, 10 runs (262 atoms): 598 to 1,761 s each on 16 vCPUs (AMD EPYC, Intel Xeon).", "r²SCAN relaxation of the stack in our DFT code, 10 runs (262 atoms): 193 to 485 s each on 16 vCPUs (Intel Xeon)."]}